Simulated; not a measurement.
{"formula": "LiSmCu2P2", "space_group": "P-3m1", "property": "pair of antisites", "of": {"defect": "Cu and Li on each other's sites", "charge": 0}, "method": {"name": "r²SCAN supercell, relaxed in a fixed cell", "program": "our DFT code", "known_error": "It wasn't checked against measurement; in our tests larger cells changed it by up to 0.52 eV, and may change it by more where the two atoms aren't neighbours or leave their sites."}, "notes": ["Two nearby atoms of unlike elements, from among Cu, Li and Sm, were exchanged in a supercell of 54 atoms that repeats every 9.6 Å, and all atoms were relaxed in the fixed cell.", "The remaining notes are on the crystal's structure and ground state.", "Sm is calculated as trivalent, with its 4f electrons held in the core, so their moment and levels are left out. Its PAW file is pslibrary's, regenerated with an added f projector that was set by agreement with VASP."], "values": {"energy_to_exchange_two_nearby_atoms_eV": 0.87}, "structure": {"cell": {"a": 3.991, "c": 6.677}, "sites": [["Li", "1a", 0, 0, 0], ["Sm", "1b", 0, 0, 0.5], ["Cu", "2d", "1/3", "2/3", 0.1643], ["P", "2d", "1/3", "2/3", 0.769]], "relaxed_in": "r²SCAN", "starting_structure": "a calculated one from the Materials Project"}, "ground_state": {"method": "r²SCAN", "program": "our DFT code", "energy_above_hull_meV_per_atom": 0, "magnetic_order_without_4f_moments": "none"}, "notes_on_the_results": {"notes": ["The cheapest pair is Cu–Li (2.55 Å), whose exchange takes 0.87 eV.", "The mean distance to the atoms that were nearest to each site goes from 2.45 to 2.49 Å with Li on Cu's site (1 Cu, 2 Li and 3 P, which end at 2.40 to 2.61 Å) and from 2.66 to 2.66 Å with Cu on Li's site (1 Li, 5 Cu and 6 P, which end at 2.46 to 3.00 Å). Those atoms are each site's nearest before the swap, and needn't be so afterwards.", "A learned potential (PET-OMat) gave DFT its first guess, and found no other low minimum by pushing the atoms around this pair, leaving aside any in which it goes back. Further pairs were relaxed only with that potential, which puts Li–Sm (3.34 Å) and Cu–Sm (3.21 Å) higher, though it can misrank them."]}, "run_times": {"this_property": ["The learned potential PET-OMat, relaxations of a supercell with an antisite pair (54 atoms, 3 defect positions): 25 s on 16 vCPUs (AMD EPYC).", "Our DFT code, r²SCAN relaxation in a fixed cell, 2 runs (54 atoms, 3×3×3 k-mesh): 22 s (4 steps) and 27 s (5 steps) on 16 vCPUs (AMD EPYC).", "Our DFT code, r²SCAN single point, 4 runs: from 21 s (6 atoms, 1,575 k-points) to 3.9 min (54 atoms, 175 k-points) on 16 vCPUs, summing to 7.0 min.", "Our DFT code, r²SCAN single point (6 atoms, 243 k-points): 12 s on 4 vCPUs (Intel Xeon).", "Together these used 2.2 vCPU-hours.", "Its runs, timed or not, include those on the perfect crystal."]}}